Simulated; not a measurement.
{"formula": "ZrAs2O7", "space_group": "P2_1/c", "property": "spin–orbit splittings at the band edges", "method": {"name": "r²SCAN with spin–orbit coupling", "program": "dft", "known_error": "In our tests on 11 semiconductors with no atom heavier than tellurium, r²SCAN's split-off energies were typically 5% under the measured ones (in Carrier and Wei, arXiv:cond-mat/0403409), while its gaps are usually too narrow, and its spin splittings have had only one test against measurement (Sakano et al., arXiv:1205.3005)."}, "notes": ["The bands, and so the gap, were made self-consistent with spin–orbit coupling, with no atom moved.", "The crystal has an inversion, which with time reversal keeps every level twofold, so no band's spins are split.", "Coordinates of k are in the reciprocal axes of the conventional cell.", "The remaining notes are on the crystal's structure and ground state.", "The gap in r²SCAN is typically 20 to 30% too narrow, by our tests."], "values": {"r²SCAN_gap_without_the_coupling_eV": 4.84, "r²SCAN_gap_with_the_coupling_eV": 4.84, "valence_top_at": "Γ", "conduction_bottom_at": "near k = (0.5, 0, −0.42)", "valence_spin_splitting_meV": 0, "valence_spin_splitting_coefficient_α_eV_Å": 0, "conduction_spin_splitting_meV": 0, "conduction_spin_splitting_coefficient_α_eV_Å": 0}, "structure": {"cell": {"a": 5.478, "b": 13.306, "c": 10.293, "beta": 121.62}, "sites": [["Zr", "4e", 0.1288, 0.1532, 0.3447], ["As", "4e", 0.2869, 0.6857, 0.5661], ["As", "4e", 0.393, 0.021, 0.6892], ["O", "4e", 0.0309, 0.6757, 0.3838], ["O", "4e", 0.1398, 0.5275, 0.2132], ["O", "4e", 0.1806, 0.7462, 0.163], ["O", "4e", 0.2767, 0.1206, 0.5742], ["O", "4e", 0.3316, 0.562, 0.632], ["O", "4e", 0.4, 0.2226, 0.9071], ["O", "4e", 0.4559, 0.0657, 0.3624]], "relaxed_in": "r²SCAN", "starting_structure": "a guess, made by putting other elements into another crystal's structure, and relaxing or resizing it with learned potentials"}, "ground_state": {"method": "r²SCAN", "program": "dft", "energy_above_hull_meV_per_atom": 0, "magnetic_order": "none"}, "notes_on_the_results": {"notes": ["Without the coupling, neither edge is a threefold level that lies clear of the other bands, so no split-off energy is given."]}, "run_times": {"this_property": ["r²SCAN+SOC single point with band energies (40 atoms, 16 k-points, with a search for the band edges over many further k-points): 23 s on 16 vCPUs (AMD EPYC)."]}}